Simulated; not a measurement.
{"material": "amorphous SiO₂/largely crystalline HfO₂ with an oxide layer of 75% Y and 25% Mg", "family": "dipole layers between amorphous silica and largely crystalline hafnia", "design": {"dopant": "Mg", "codopant": "Y", "share": 75}, "added_cations_1e14_per_cm2": {"Mg": 1.81, "Y": 5.44}, "method": "Learned potentials made this structure. NEP89 quenched the two films, and PET-MAD relaxed them, and then, with every mass set to 25 u, melted the middle of the stack at 5000 K, held it at 3200 K for 4.5 ps, cooled it to 1400 K in 9 ps and then to 100 K, and relaxed it. r²SCAN at 500 eV (PAW, Γ point, dipole correction) then relaxed it for up to 12 steps, towards 0.12 eV/Å. Atoms tagged 0 stayed where the potentials put them, and those tagged 2 moved as one body. The undoped stacks' and crystalline oxides' values were calculated beforehand in the DFT code, with the same PAW files. A threshold shift is the vacuum step of a blank, which is the same stack with a layer of HfO₂, less this stack's.", "check_against_measurements": "This method missed its check: for six elements, differences between mean shifts were 0.32 V off, where 0.25 was allowed and predicting no change gives 0.44. That supports a large change's direction, and not its size. The other quantities are unchecked. Measured with Y alone, in other stacks: −0.14 V for 0.1 nm of its oxide, and −0.22 V for 0.7 nm (Zheng et al., IEEE Transactions on Electron Devices, 2022).", "limits": "There is no silicon channel, gate metal or fixed charge, and the layer was put at the interface by hand. The potentials have no explicit long-range electrostatics. PET-MAD's energies favour large dipoles more than r²SCAN's do, so it probably exaggerates differences between layers. The slab's free faces can set its gap. The melt's height is fixed by an assumed volume for each oxide, which the added thickness mostly repeats.", "note": "This is one small glass. Its step scatters from glass to glass by 0.6 to 1.2 V, depending on the layer, so only the mean of many is a prediction. A state's shares are as the DFT code divides it among the atoms, and another division would give other shares.", "zero_of_the_shifts": "The blank only adds HfO₂ to HfO₂, which should shift nothing, yet its vacuum step lies 0.26 ± 0.05 V from that of the stack with no layer, for an unknown cause. So the zero of these shifts is unsure by about that much, and those from the blank were mostly more negative than the measured ones.", "threshold_shift_of_all_cells_V": {"mean": -0.417, "standard_error": 0.074, "cells": 127, "mean_from_the_stack_with_no_layer": -0.151}, "r2SCAN": {"vacuum_step_hafnia_less_silica_eV": -1.803, "slab_gap_eV": 4.26, "highest_filled_state_shares": {"O": 0.95, "Si": 0.0, "Hf": 0.05, "Y": 0.01, "Mg": 0.0}, "lowest_empty_state_shares": {"O": 0.41, "Si": 0.0, "Hf": 0.58, "Y": 0.0, "Mg": 0.0}, "threshold_shift_V": -0.141, "largest_force_left_eV_per_angstrom": 0.113, "dopants": {"Mg": {"effective_coordination_number": 3.97, "oxygen_bond_angstrom": 1.951, "share_of_its_oxygens_on_Si": 0.71, "share_of_its_oxygens_on_Hf": 0.14}, "Y": {"effective_coordination_number": 5.16, "oxygen_bond_angstrom": 2.257, "share_of_its_oxygens_on_Si": 0.39, "share_of_its_oxygens_on_Hf": 0.64}}, "Si_O_Si_bridges": 42, "oxygens_on_one_Si": 12, "O_O_bonds": 0}, "structure_from_the_learned_potentials": {"cell_angstrom": [10.5, 10.5, 29.0], "elements": "O O O O O Si Si O Si Si Si Si O O O O O O Si O O O Si O Si Si O Si Si O O O O O O Si O O O O Si O O O O Si Si Si O O O Si Si Si O O O O O O O Si O O O Si O O Si Si O O Hf Hf O Hf Hf O Hf O O O O O Hf O O O O Hf O O Hf Hf Hf Hf Hf O Hf O O Hf Hf O O O O O O O O Hf O O Hf O Hf O O O O O Hf O O Hf O O O O O Hf O O O O Hf O Hf O O O Hf O Y Mg Y O Y Y Y O O O O O O O Y O O Mg O", "tags": "1110001010101101001111000100110001011100111010110101001111011100011100002121211222111211111221211111222121112222222222212111111221222111211212221111111111111111111", "positions_angstrom": [[7.405, 0.47, 9.916], [1.14, 7.96, 9.622], [6.576, 9.26, 17.686], [3.056, 2.138, 5.293], [9.836, 2.84, 7.586], [6.588, 8.017, 8.543], [9.641, 2.201, 13.69], [6.633, 6.939, 7.339], [2.736, 8.236, 9.35], [5.746, 5.693, 6.851], [6.228, 3.509, 11.219], [9.728, 3.36, 6.032], [9.782, 10.174, 10.492], [2.825, 6.001, 13.268], [7.892, 8.933, 8.388], [5.346, 10.211, 11.407], [4.562, 0.267, 6.461], [6.863, 2.815, 7.526], [7.85, 6.141, 10.755], [9.624, 1.919, 12.06], [6.631, 2.021, 11.955], [6.824, 7.149, 9.938], [1.737, 2.535, 6.127], [1.404, 1.349, 7.203], [3.181, 6.99, 6.706], [0.493, 6.468, 9.872], [0.522, 5.616, 8.535], [4.098, 9.515, 7.327], [8.035, 10.26, 14.062], [3.557, 9.509, 13.165], [2.936, 9.624, 8.479], [5.341, 8.984, 8.216], [10.031, 4.957, 6.157], [9.123, 0.896, 14.461], [1.696, 6.51, 6.305], [0.079, 1.02, 11.062], [3.569, 8.346, 10.738], [4.455, 8.124, 15.224], [3.284, 7.019, 8.341], [5.412, 4.876, 8.212], [4.499, 8.911, 11.964], [0.483, 1.796, 9.699], [7.401, 4.538, 10.647], [1.871, 3.975, 6.896], [1.464, 0.979, 11.957], [6.883, 3.196, 5.931], [1.759, 5.245, 12.332], [1.951, 2.198, 12.974], [3.531, 8.483, 6.204], [0.362, 5.701, 12.988], [0.426, 2.668, 5.171], [3.507, 9.35, 14.782], [5.512, 3.273, 8.326], [0.095, 1.511, 8.159], [9.412, 6.439, 10.31], [7.861, 6.36, 12.354], [1.606, 5.77, 10.813], [1.937, 3.628, 12.219], [6.562, 4.777, 5.802], [5.458, 7.767, 12.577], [7.772, 10.153, 12.403], [8.641, 10.147, 9.238], [9.449, 0.382, 8.061], [4.343, 6.039, 6.126], [8.344, 2.953, 5.324], [6.782, 0.455, 11.408], [5.478, 2.925, 9.894], [3.873, 0.169, 15.686], [0.892, 5.282, 6.997], [4.426, 1.811, 6.084], [4.299, 2.592, 7.507], [5.72, 2.302, 5.236], [7.293, 1.796, 23.399], [0.191, 3.479, 19.52], [2.04, 0.653, 23.818], [0.138, 7.171, 19.768], [3.792, 1.803, 23.398], [3.132, 3.843, 16.169], [5.744, 7.509, 16.713], [2.037, 5.906, 23.826], [0.289, 3.056, 21.82], [9.04, 8.346, 23.768], [3.934, 8.981, 17.857], [7.134, 3.955, 18.008], [3.29, 2.673, 19.793], [5.544, 0.652, 23.822], [0.193, 8.466, 18.348], [5.471, 9.565, 20.218], [1.302, 0.061, 17.34], [7.237, 8.768, 19.582], [1.52, 1.834, 19.851], [0.287, 5.582, 22.011], [3.788, 7.056, 23.396], [1.95, 8.638, 17.297], [9.04, 9.714, 22.289], [4.95, 3.875, 16.968], [7.186, 5.643, 19.386], [8.618, 7.102, 19.827], [7.416, 2.673, 19.662], [5.936, 4.232, 20.233], [9.038, 5.904, 23.829], [0.289, 1.799, 23.399], [5.541, 9.717, 22.293], [3.819, 4.201, 18.648], [5.54, 5.908, 23.825], [2.163, 9.426, 20.16], [6.189, 1.33, 19.023], [1.996, 4.268, 20.254], [7.292, 0.331, 22.001], [5.539, 3.095, 23.773], [9.041, 3.091, 23.781], [2.039, 9.72, 22.29], [2.037, 8.348, 23.762], [0.289, 8.308, 21.809], [7.29, 7.053, 23.398], [0.289, 0.334, 22.003], [9.039, 4.463, 22.306], [7.299, 3.054, 21.82], [5.536, 8.349, 23.768], [2.414, 6.995, 18.993], [3.79, 8.308, 21.81], [4.585, 5.952, 16.989], [2.194, 5.182, 17.722], [3.625, 1.532, 18.134], [5.607, 2.008, 16.405], [5.18, 0.406, 17.514], [0.747, 2.289, 14.155], [7.294, 8.303, 21.812], [3.789, 5.581, 22.013], [1.623, 6.696, 16.465], [3.793, 0.334, 22.006], [5.54, 4.469, 22.303], [2.042, 3.094, 23.773], [8.83, 4.368, 20.178], [9.297, 1.961, 19.243], [8.759, 3.478, 14.075], [0.288, 7.055, 23.395], [5.382, 4.159, 12.407], [3.874, 8.207, 19.764], [9.038, 0.648, 23.819], [8.9, 9.745, 20.168], [7.292, 5.58, 22.012], [2.037, 4.467, 22.302], [3.792, 3.056, 21.816], [4.907, 5.865, 13.806], [7.253, 7.79, 13.493], [0.287, 0.136, 19.308], [0.284, 5.49, 18.764], [2.171, 1.81, 16.276], [5.457, 2.087, 14.191], [7.833, 5.029, 15.995], [1.954, 8.962, 15.21], [5.756, 7.128, 19.556], [7.352, 6.492, 17.553], [5.866, 4.191, 15.125], [9.385, 6.038, 15.087], [6.61, 6.74, 15.051], [3.28, 1.967, 13.814], [0.558, 7.175, 14.618], [1.089, 3.383, 17.672], [6.576, 0.201, 14.575], [9.1, 5.208, 13.312], [8.65, 8.816, 14.379]]}, "structure_after_r2SCAN": {"cell_angstrom": [10.5, 10.5, 29.0], "elements": "O O O O O Si Si O Si Si Si Si O O O O O O Si O O O Si O Si Si O Si Si O O O O O O Si O O O O Si O O O O Si Si Si O O O Si Si Si O O O O O O O Si O O O Si O O Si Si O O Hf Hf O Hf Hf O Hf O O O O O Hf O O O O Hf O O Hf Hf Hf Hf Hf O Hf O O Hf Hf O O O O O O O O Hf O O Hf O Hf O O O O O Hf O O Hf O O O O O Hf O O O O Hf O Hf O O O Hf O Y Mg Y O Y Y Y O O O O O O O Y O O Mg O", "tags": "1110001010101101001111000100110001011100111010110101001111011100011100002121211222111211111221211111222121112222222222212111111221222111211212221111111111111111111", "positions_angstrom": [[7.292, 0.394, 9.913], [1.068, 7.971, 9.53], [5.646, 9.128, 17.642], [3.056, 2.138, 5.293], [9.836, 2.84, 7.586], [6.588, 8.017, 8.543], [9.444, 2.015, 13.582], [6.633, 6.939, 7.339], [2.672, 8.231, 9.315], [5.746, 5.693, 6.851], [6.178, 3.482, 11.234], [9.728, 3.36, 6.032], [9.704, 10.115, 10.468], [2.377, 5.843, 13.324], [7.892, 8.933, 8.388], [5.178, 10.172, 11.522], [4.562, 0.267, 6.461], [6.863, 2.815, 7.526], [7.76, 6.184, 10.754], [9.468, 1.841, 11.95], [6.515, 1.963, 11.913], [6.709, 7.15, 9.937], [1.737, 2.535, 6.127], [1.404, 1.349, 7.203], [3.181, 6.99, 6.706], [0.36, 6.519, 9.83], [0.522, 5.616, 8.535], [4.098, 9.515, 7.327], [7.876, 10.143, 14.028], [3.149, 9.418, 13.112], [2.936, 9.624, 8.479], [5.341, 8.984, 8.216], [10.031, 4.957, 6.157], [9.148, 0.62, 14.341], [1.696, 6.51, 6.305], [-0.013, 0.958, 11.02], [3.444, 8.31, 10.726], [3.781, 8.008, 15.176], [3.284, 7.019, 8.341], [5.412, 4.876, 8.212], [4.256, 8.884, 12.02], [0.456, 1.764, 9.7], [7.399, 4.524, 10.752], [1.871, 3.975, 6.896], [1.326, 0.868, 11.943], [6.883, 3.196, 5.931], [1.336, 5.11, 12.361], [1.804, 2.148, 12.879], [3.531, 8.483, 6.204], [-0.12, 5.345, 13.004], [0.426, 2.668, 5.171], [2.793, 9.185, 14.686], [5.512, 3.273, 8.326], [0.095, 1.511, 8.159], [9.268, 6.513, 10.198], [7.752, 6.455, 12.333], [1.305, 5.86, 10.936], [1.653, 3.541, 12.064], [6.562, 4.777, 5.802], [5.148, 7.706, 12.668], [7.642, 10.07, 12.38], [8.589, 10.154, 9.222], [9.449, 0.382, 8.061], [4.343, 6.039, 6.126], [8.344, 2.953, 5.324], [6.642, 0.38, 11.404], [5.442, 2.946, 9.892], [2.981, 0.002, 15.636], [0.892, 5.282, 6.997], [4.426, 1.811, 6.084], [4.299, 2.592, 7.507], [5.72, 2.302, 5.236], [6.29, 1.531, 23.308], [-0.773, 3.244, 19.413], [1.037, 0.388, 23.728], [-0.816, 6.941, 19.662], [2.79, 1.538, 23.308], [2.23, 3.657, 16.074], [4.901, 7.352, 16.719], [1.034, 5.641, 23.736], [-0.713, 2.791, 21.729], [8.037, 8.081, 23.677], [2.983, 8.768, 17.776], [6.198, 3.805, 17.994], [2.354, 2.519, 19.671], [4.542, 0.388, 23.731], [-0.75, 8.224, 18.238], [4.502, 9.308, 20.134], [0.367, -0.184, 17.227], [6.288, 8.51, 19.508], [0.581, 1.621, 19.713], [-0.715, 5.317, 21.921], [2.785, 6.791, 23.306], [1.029, 8.413, 17.158], [8.038, 9.449, 22.199], [4.058, 3.684, 16.829], [6.215, 5.421, 19.394], [7.69, 6.851, 19.866], [6.456, 2.452, 19.581], [4.922, 3.992, 20.162], [8.035, 5.639, 23.739], [-0.714, 1.534, 23.309], [4.539, 9.452, 22.203], [2.862, 4.039, 18.509], [4.537, 5.644, 23.735], [1.157, 9.163, 20.068], [5.151, 1.175, 18.996], [1.018, 4.055, 20.156], [6.29, 0.066, 21.911], [4.537, 2.83, 23.683], [8.038, 2.826, 23.691], [1.036, 9.455, 22.199], [1.034, 8.082, 23.672], [-0.714, 8.043, 21.719], [6.288, 6.788, 23.308], [-0.714, 0.07, 21.913], [8.037, 4.198, 22.216], [6.297, 2.789, 21.73], [4.533, 8.084, 23.678], [1.471, 6.754, 18.849], [2.788, 8.043, 21.72], [3.83, 5.724, 16.82], [1.221, 4.961, 17.562], [2.698, 1.382, 18.012], [4.804, 1.805, 16.304], [4.254, 0.247, 17.414], [0.553, 2.222, 14.039], [6.292, 8.038, 21.721], [2.786, 5.316, 21.923], [0.679, 6.507, 16.336], [2.791, 0.069, 21.915], [4.537, 4.204, 22.213], [1.039, 2.829, 23.683], [7.861, 4.124, 20.112], [8.33, 1.741, 19.12], [8.369, 3.119, 13.99], [-0.715, 6.79, 23.305], [5.359, 4.165, 12.422], [2.893, 7.977, 19.664], [8.036, 0.383, 23.729], [7.918, 9.518, 20.071], [6.289, 5.315, 21.922], [1.034, 4.202, 22.212], [2.789, 2.791, 21.726], [4.428, 5.77, 13.751], [6.902, 7.576, 13.65], [-0.677, -0.097, 19.191], [-0.708, 5.256, 18.629], [1.25, 1.6, 16.264], [5.3, 2.064, 14.124], [7.125, 4.994, 16.105], [1.243, 8.718, 15.025], [4.76, 6.896, 19.431], [6.546, 6.42, 17.638], [5.28, 4.073, 15.157], [8.59, 5.827, 14.912], [5.974, 6.667, 15.128], [3.222, 1.982, 13.551], [-0.293, 7.066, 14.422], [0.138, 3.157, 17.555], [6.494, 0.24, 14.574], [8.551, 4.866, 13.205], [8.358, 8.644, 14.399]]}, "run_times": ["melt and quench of 2 cells with the learned potential PET-MAD, 64 runs (163 atoms): 2,088 to 6,359 s each on 4 vCPUs (AMD EPYC, Intel Xeon).", "r²SCAN relaxation, 127 runs (163 atoms): 118 to 863 s each on 16 vCPUs (AMD EPYC, Intel Xeon).", "HSE06 single point, 4 runs (163 atoms): 732 to 803 s each on 16 vCPUs (AMD EPYC, Intel Xeon)."]}